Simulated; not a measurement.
{"formula": "C36H16N4O2", "space_group": "P-1", "property": "orbital make-up of the electronic states", "method": {"name": "r²SCAN+rVV10, with Löwdin's projections of the states", "program": "our DFT code", "known_error": "In our tests on 61 crystals, our DFT code and VASP agreed within 0.05 eV on a centre and 1 point on a share nine times in ten, but another choice of orbitals often changes a share by 10 to 60% of itself, and typically moves a centre by 0.1 eV, or by 0.3 for an early metal's d and 0.7 for a metal's p."}, "notes": ["Our DFT code projects the states on free atoms' orbitals, made orthogonal by Löwdin's method, and our own script averages over energy, so counts and shares are approximate.", "A shell's centre is the mean energy of the middle 80% of its filled states, over all its element's atoms, and its marks are the means around their 10% and 90% points. Its count includes its share of the bonds, so a formally empty shell has one too.", "What a shell has below the lowest energy that is counted, as in the 2s bands of N, O and F, is left out, so its count can be short.", "Energies are from the valence-band top, and states are counted down to −12 eV. A shell may have gaps between its marks, so its centre is a mean and needn't be a level. Weight in a distant band can pull a mark far out, and the centre too.", "The shares of the highest filled and the lowest empty state are means over any states that are degenerate with them. Those within 0.3 eV can differ, since a flatter band nearby can outweigh that state.", "The rest of the states lies in shells that aren't named, such as most elements' outer s, or in no orbital, as between the atoms."], "caution": "The crystal's structure or ground state is in some doubt; see the notes after the results.", "structure": {"cell": {"a": 4.674, "b": 8.265, "c": 14.442, "alpha": 89.59, "beta": 88.86, "gamma": 74.79}, "sites": [["C", "2i", 0.0199, 0.029, 0.215], ["C", "2i", 0.0391, 0.766, 0.134], ["C", "2i", 0.1047, 0.1771, 0.2196], ["C", "2i", 0.1237, 0.9178, 0.1402], ["C", "2i", 0.1358, 0.6601, 0.0595], ["C", "2i", 0.1498, 0.2734, 0.7949], ["C", "2i", 0.1812, 0.0069, 0.7126], ["C", "2i", 0.2474, 0.7164, 0.4519], ["C", "2i", 0.2632, 0.5598, 0.4124], ["C", "2i", 0.2915, 0.2165, 0.1521], ["C", "2i", 0.3128, 0.7012, 0.9899], ["C", "2i", 0.3129, 0.9582, 0.0703], ["C", "2i", 0.408, 0.8475, 0.994], ["C", "2i", 0.3996, 0.1104, 0.0774], ["C", "2i", 0.4011, 0.8246, 0.4135], ["C", "2i", 0.4199, 0.3861, 0.708], ["C", "2i", 0.4295, 0.506, 0.3327], ["C", "2i", 0.4329, 0.2301, 0.6664], ["H", "2i", 0.0225, 0.2626, 0.2765], ["H", "2i", 0.0672, 0.545, 0.0568], ["H", "2i", 0.1182, 0.7542, 0.5149], ["H", "2i", 0.1475, 0.4768, 0.4455], ["H", "2i", 0.3502, 0.3341, 0.1585], ["H", "2i", 0.3721, 0.6172, 0.9314], ["H", "2i", 0.3899, 0.9449, 0.4442], ["H", "2i", 0.4489, 0.3825, 0.3045], ["O", "2i", 0.2824, 0.9146, 0.6479], ["N", "2i", 0.2542, 0.1592, 0.7234], ["N", "2i", 0.2457, 0.4086, 0.7876]], "relaxed_in": "r²SCAN+rVV10", "starting_structure": "a measured one from the Crystallography Open Database"}, "values": {"filled_shells": {"C 2p": {"electrons_per_atom": 2.6, "centre_eV": -5.51, "lower_mark_eV": -9.7, "upper_mark_eV": -1.7}, "H 1s": {"electrons_per_atom": 0.7, "centre_eV": -6.31, "lower_mark_eV": -9.9, "upper_mark_eV": -3.9}, "O 2p": {"electrons_per_atom": 4.6, "centre_eV": -4.01, "lower_mark_eV": -7.1, "upper_mark_eV": -1.7}, "N 2p": {"electrons_per_atom": 3.3, "centre_eV": -5.06, "lower_mark_eV": -10.0, "upper_mark_eV": -1.7}}, "shares_within_0.3_eV_of_the_valence_band_top_percent": {"C 2p": 83, "N 2p": 12, "O 2p": 4, "the rest": 1}, "shares_within_0.3_eV_of_the_conduction_band_bottom_percent": {"C 2p": 82, "N 2p": 8, "O 2p": 8, "the rest": 2}, "shares_of_the_highest_filled_state_percent": {"C 2p": 84, "N 2p": 11, "O 2p": 4, "the rest": 1}, "shares_of_the_lowest_empty_state_percent": {"C 2p": 80, "N 2p": 11, "O 2p": 6, "the rest": 2}}, "ground_state": {"method": "r²SCAN+rVV10", "program": "our DFT code", "energy_above_hull_meV_per_atom": 182, "magnetic_order": "none"}, "notes_on_the_results": {"notes": ["The remaining notes are on the crystal's structure and ground state.", "In our tests on crystals of molecules, so narrow a gap in r²SCAN+rVV10 was typically 25 to 40% narrower than HSE06's, which may itself be too narrow."]}, "run_times": {"this_property": ["Our DFT code, r²SCAN+rVV10 single point with density of states (58 atoms, 84 k-points, 336-point k-mesh for the density of states): 1.9 min on 16 vCPUs (AMD EPYC)."]}}